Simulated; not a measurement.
{"formula": "Ra3SrPo4", "space_group": "Cmmm", "property": "spin–orbit splittings at the band edges", "method": {"name": "r²SCAN with spin–orbit coupling", "program": "dft", "known_error": "In our tests on 11 semiconductors with no atom heavier than tellurium, r²SCAN's split-off energies were typically 5% under the measured ones (in Carrier and Wei, arXiv:cond-mat/0403409), while its gaps are usually too narrow, and its spin splittings have had only one test against measurement (Sakano et al., arXiv:1205.3005)."}, "notes": ["The bands, and so the gap, were made self-consistent with spin–orbit coupling, with no atom moved.", "The crystal has an inversion, which with time reversal keeps every level twofold, so no band's spins are split.", "Coordinates of k are in the reciprocal axes of the conventional cell.", "The remaining notes are on the crystal's structure and ground state.", "Nearly all the compounds of Po and Ra from which the hull is built are copies of like elements' compounds, so a missing competing phase is likelier than usual.", "Without spin–orbit coupling, the gap in r²SCAN+rVV10 of a compound of Pb, Bi or Po can be far wider than the real one, as it is in PbTe and Bi₂Te₃.", "With spin–orbit coupling a gap in r²SCAN+rVV10 is usually too narrow, so it needn't be nearer the real one than the gap without."], "values": {"r²SCAN_gap_without_the_coupling_eV": 1.98, "r²SCAN_gap_with_the_coupling_eV": 1.25, "valence_top_at": "Γ", "conduction_bottom_at": "zone-boundary point k = (0, 1, 0.5)", "valence_spin_splitting_meV": 0, "valence_spin_splitting_coefficient_α_eV_Å": 0, "conduction_spin_splitting_meV": 0, "conduction_spin_splitting_coefficient_α_eV_Å": 0}, "structure": {"cell": {"a": 10.217, "b": 14.443, "c": 5.106}, "sites": [["Ra", "2a", 0, 0, 0], ["Ra", "4f", 0.25, 0.25, 0.5], ["Sr", "2b", 0.5, 0, 0], ["Po", "4h", 0.2629, 0, 0.5], ["Po", "4i", 0, 0.2568, 0]], "relaxed_in": "r²SCAN+rVV10", "starting_structure": "a guess, made by putting other elements into another crystal's structure, with its cell estimated from like compounds, by learned potentials and a fit to DFT's volumes"}, "ground_state": {"method": "r²SCAN+rVV10", "program": "dft", "energy_above_hull_meV_per_atom": 19, "magnetic_order": "none"}, "notes_on_the_results": {"notes": ["Without the coupling, the valence edge at Γ has three levels within 5.6 meV. With it, the second pair of levels there lies 14 meV lower than the first, and the third 460 meV lower. The closest fit to one threefold level has a split-off energy of 453 meV. That doesn't count as a value, since without the coupling another level lies 405 meV lower, and the coupling here may be strong enough to mingle the two.", "Without the coupling, the conduction edge isn't a threefold level that lies clear of the other bands, so it gets no split-off energy."]}, "run_times": {"this_property": ["r²SCAN single point, 2 runs (8 atoms): 7 s (32 k-points) and 15 s (120 k-points) on 4 vCPUs (AMD EPYC).", "r²SCAN single point with band energies, 2 runs (8 atoms, 32 k-points): 9 s (bands at 8 k-points) and 16 s (bands at 33 k-points) on 4 vCPUs (AMD EPYC).", "r²SCAN+SOC single point with band energies (8 atoms, 32 k-points, with a search for the band edges over many further k-points): 7.2 min on 16 vCPUs (Intel Xeon).", "Together these used 2.0 vCPU-hours."]}}